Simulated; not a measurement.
{"formula": "Ba8Ag2Au3", "space_group": "Cmmm", "property": "optical response and colour of a metal", "method": {"name": "r²SCAN", "program": "dft", "known_error": "In our tests on 21 metals, its reflectance near 633 nm missed the measured one by 4 percentage points in the median, but by 19 to 28 in copper, TiN and AuAl₂, and in an earlier test by 38 in VN."}, "notes": ["The spectrum is that of independent particles, without local fields or spin–orbit coupling. The free electrons' damping isn't calculated, but taken as 0.1 eV. The transitions between bands are smeared by 0.1 eV, and their lifetimes, which would smooth peaks and dips, are left out.", "A reflectance is a flat surface's at normal incidence, and the colour is that of its mirror reflection in daylight. They and ε are means over polarisations. The film is free-standing and has that mean ε, and the sunlight is AM1.5G. The sphere is far smaller than the wavelength, and a value for a range is a mean over photon energy. The dip is the lowest clear local minimum from 390 to 750 nm, and its place is only rough.", "r²SCAN puts the filled d bands of Au too high, so any transitions from them begin too low, in a true metal by some tenths of an eV.", "The lowest plasmon is taken as the first energy at which ε₁ rises through zero with an ε₂ under 2, or under 5 if that zero is sharp. The strongest peak of energy loss can lie far higher."], "structure": {"cell": {"a": 11.436, "b": 16.188, "c": 5.652}, "sites": [["Ba", "4i", 0, 0.1213, 0], ["Ba", "4i", 0, 0.3827, 0], ["Ba", "8q", 0.2436, 0.3804, 0.5], ["Ag", "4j", 0, 0.2462, 0.5], ["Au", "2c", 0.5, 0, 0.5], ["Au", "4g", 0.2423, 0, 0]], "relaxed_in": "r²SCAN", "starting_structure": "a calculated one from the Alexandria database"}, "values": {"unscreened_plasma_energy_of_free_electrons_eV": 2.16, "polarisation_of_plasmon_and_onset": "none, as they are those of the mean ε", "lowest_plasmon_eV": 2.63, "interband_onset_eV": null, "width_of_clear_window_above_plasmon_eV": 0.0, "reflectance_percent": {"450 nm": 17, "550 nm": 36, "633 nm": 58, "650 nm": 62}, "permittivity_at_633_nm": {"ε1": -4.1, "ε2": 3.9}, "dip_in_reflectance": {"wavelength_nm": 460, "reflectance_percent": 17}, "interband_ε2": {"0.5 eV": 69, "0.75 eV": 31, "1 eV": 27, "1.25 eV": 19, "1.5 eV": 10, "2 eV": 3.7, "3 eV": 5.3, "5 eV": 4.3}, "plasmonic_quality_−ε1/ε2_at_633_nm": 1.1, "colour_CIELAB": {"L*": 69, "a*": 8, "b*": 25, "C*": 26}, "sunlight_absorbed_by_an_opaque_piece_percent": 44, "daylight_through_a_10_nm_film_percent": 65, "width_of_hyperbolic_range_eV": 0.0, "absorption_of_a_small_sphere_in_water_um2_per_um3": {"400 to 700 nm": 39, "700 to 1350 nm": 8.6}, "mean_interband_ε2_from_800_to_2500_nm": 28}, "ground_state": {"method": "r²SCAN", "program": "dft", "energy_above_hull_meV_per_atom": 40, "magnetic_order": "none"}, "notes_on_the_results": {"notes": ["The free electrons' plasma energy is 2.16 eV (2.2 along a, 2.1 along b and 2.2 along c). With the transitions between bands, the lowest plasmon lies at 2.63 eV, where the mean ε₁ rises through zero and ε₂, with the free electrons' part, is 3.0. With such a loss a zero counts only if its width is under a fifth of its energy, and this one's width is 0.48 eV. By axis, the lowest plasmons are: none under 8 eV (a zero at 2.60 eV is too damped) along a, 2.63 eV (a zero at 2.29 eV is too damped) along b and 2.64 eV along c.", "Up to 8 eV, the mean ε₂ of the transitions between bands has a local peak of 5.8 at 3.8 eV. It is already over 1 at 0.3 eV, the lowest energy that is looked at, so no onset is given. It is over 1 at the plasmon, so no clear window, in which it would stay under 1, opens there.", "At 633 nm, depending on the polarisation, it reflects 58% along a, 54% along b and 62% along c, a contrast of 9 points by the unrounded values.", "Between 0.5 and 5 eV, a small sphere of it in water absorbs with its most prominent peak at 2.02 eV, where its cross-section for each volume is 56 μm² per μm³ and ε is −3.6 + 3.7i for the polarisation that absorbs most. By 5 eV that cross-section has risen further, to 83. The sphere's plasmon needs ε₁ near −3.5 and a small ε₂.", "From 4.22 eV to 4.85 eV, ε₁ is negative for one polarisation and positive for another, and that is the widest of several such stretches. But to count as hyperbolic it has to be larger in size than ε₂ in both, and no such range is 0.05 eV wide. Within that stretch it comes nearest at 4.40 eV, where ε is −0.50 + 4.4i along a, 1.1 + 4.5i along b and −0.37 + 4.9i along c."]}, "run_times": {"this_property": ["r²SCAN single point with independent-particle optics (13 atoms, 120 k-points, 60-point k-mesh for the optics, 266 bands, k·p interpolation between the k-points): 99 s on 4 vCPUs (AMD EPYC)."]}}